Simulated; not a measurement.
{"formula": "BaMgAu2", "space_group": "R-3m", "property": "Bader charges", "method": {"name": "r²SCAN, with Bader's analysis of the density", "program": "our DFT code", "known_error": "In our tests on over 100 crystals, our DFT code's and VASP's mean charges of an element differed by 0.01 e in the median, and by about 0.3 e at most, in perchlorates, where our DFT code's match a calculation with all the electrons."}, "notes": ["A Bader charge is not an oxidation state: in a salt it's usually smaller, and in an alloy it also counts how the atoms share the space.", "Our own script averages the atoms' charges, and gives any maximum of the density on a bond between two like atoms of a non-metal or metalloid to those atoms.", "Electrons between the atoms, as in an electride, count as an atom's unless the density has a maximum there.", "The values leave out spin–orbit coupling."], "caution": "The crystal's structure or ground state is in some doubt; see the notes after the results.", "structure": {"cell": {"a": 4.718, "c": 16.782}, "sites": [["Ba", "3a", 0, 0, 0], ["Mg", "3b", 0, 0, 0.5], ["Au", "6c", 0, 0, 0.2023]], "relaxed_in": "r²SCAN", "starting_structure": "a calculated one from the Alexandria database"}, "values": {"mean_charges_e": {"Ba": 1.29, "Mg": 1.48, "Au": -1.39}, "mean_basin_volumes_Å3": {"Ba": 29.0, "Mg": 8.3, "Au": 35.3}}, "ground_state": {"method": "r²SCAN", "program": "our DFT code", "energy_above_hull_meV_per_atom": 18, "magnetic_order": "none"}, "notes_on_the_results": {"notes": ["The remaining notes are on the crystal's structure and ground state.", "The crystal lies 18 meV per atom above another structure of this formula, one built by analogy with a form of BaAu₂Cd, in space group Pnma."]}, "run_times": {"this_property": ["Our DFT code, r²SCAN single point with Bader charges (4 atoms, 1,960 k-points): 20 s on 4 vCPUs (AMD EPYC)."]}}